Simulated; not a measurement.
{"formula": "SrGaBrCl2", "space_group": "P2_1/m", "property": "effective masses", "method": {"name": "r²SCAN+rVV10 without spin–orbit coupling or phonons, as the bare bands' conductivity masses, averaged over each edge's carriers at 300 K", "program": "The DFT code and BoltzTraP2 26.3.1", "known_error": "In our tests against HSE06 with spin–orbit coupling, r²SCAN's mean masses were 8% off for the electrons of 12 semiconductors and 13% off for the holes of nine, which were mostly too light."}, "notes": ["A carrier's mass is the harmonic mean over directions.", "The distance to the next band is the least at one k-point, among the states within 0.1 eV of the edge.", "Values are capped at 50 mₑ. A heavier mass is only rough, and the interpolation's noise can make it far too light.", "Coordinates of k are in the reciprocal axes of the conventional cell.", "The remaining notes are on the crystal's structure and ground state.", "The gap of a halide in r²SCAN+rVV10 is typically 25 to 35% too narrow, by our tests."], "values": {"electron_mass_mₑ": 1.1, "electron_masses_by_direction_mₑ": {"along a": 0.74, "along b": 0.75, "normal to the ab plane": "over 50"}, "electron_density_of_states_mass_mₑ": 2.1, "effective_density_of_conduction_states_at_300_K_per_cm3": 7.9e+19, "conduction_bottom_at": "zone-boundary point k = (0.5, 0, 0)", "distance_to_the_next_conduction_band_eV": 0.45, "hole_mass_mₑ": 2.6, "hole_masses_by_direction_mₑ": {"at 6° from a": 1.7, "at 6° from the normal to the ab plane": 2.6, "along b": 6.7}, "hole_density_of_states_mass_mₑ": 3.3, "effective_density_of_valence_states_at_300_K_per_cm3": 1.5e+20, "valence_top_at": "Γ", "distance_to_the_next_valence_band_eV": 0.39}, "structure": {"cell": {"a": 7.724, "b": 4.601, "c": 9.401, "beta": 103.2}, "sites": [["Sr", "2e", 0.2457, 0.25, 0.4346], ["Ga", "2e", 0.7609, 0.25, 0.0103], ["Br", "2e", 0.8346, 0.25, 0.3669], ["Cl", "2e", 0.1221, 0.25, 0.1129], ["Cl", "2e", 0.577, 0.25, 0.6611]], "relaxed_in": "r²SCAN+rVV10", "starting_structure": "a calculated one from the Alexandria database"}, "ground_state": {"method": "r²SCAN+rVV10", "program": "dft", "energy_above_hull_meV_per_atom": 146, "magnetic_order": "none"}, "notes_on_the_results": {"notes": ["Electrons, whose edge lies at the zone-boundary point k = (0.5, 0, 0): 0.74 mₑ along a, 0.75 along b and 98 normal to the ab plane, with a harmonic mean of 1.11. Their density-of-states mass, with all bands and valleys, is 2.14 mₑ. At the edge's own wavevector, the next band lies 0.92 eV higher. Among the states within 0.1 eV of the edge, that vertical distance falls to about 0.45 eV."]}, "run_times": {"this_property": ["r²SCAN+rVV10 single point with band energies, 5 runs (10 atoms, 32 k-points): from 7 s (bands at 52 k-points) to 19 s (bands at 320 k-points) on 16 vCPUs (Intel Xeon), summing to 67 s.", "BoltzTraP2, band interpolation and Boltzmann transport (10 atoms, 4 bands, 558 irreducible k-points): 3 s on 4 vCPUs (AMD EPYC).", "Together these used 18 vCPU-minutes."]}}